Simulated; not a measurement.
{"formula": "LaHg", "space_group": "Pm-3m", "property": "magnetic ground state among collinear orders", "method": {"name": "r²SCAN", "program": "dft", "known_error": "On metals with no moment on V to Ni or in an f shell in our tests, it told rightly whether a magnet has a net moment or is an antiferromagnet in 4 of 7, gave moments to 7 of 18 that have no magnetic order, and made weak magnets' moments several times too large. Its competing phases and elements may have used one too. Put on one zero, their energies agreed within 0.13 meV per atom in nine of ten, but about one magnetic run in fifty ended in another state."}, "notes": ["The moments are spins alone, and a site's is that within a sphere whose radius is about 0.4 of its atom's shortest bond.", "The values with spin–orbit coupling rest on a further run, with no atom moved and the spins started along c. All the others leave it out.", "The polarisation is averaged over about 0.1 eV."], "caution": "Some of these results are doubtful; see the notes after them.", "values": {"magnetic_order": "ferromagnetic", "kind_of_order_is_decided_in_this_method": true, "net_moment_μB_per_formula_unit": 0.38, "magnetisation_T": 0.075, "site_moments_μB": {"La": 0.19}, "spin_polarisation_at_fermi_level_percent": 41, "with_spin_orbit": {"sizes_of_spin_moments_μB": {"La": 0.16}, "net_spin_moment_μB_per_formula_unit": 0.31}, "without_it_on_the_same_k_points": {"sizes_of_spin_moments_μB": {"La": 0.17}, "net_spin_moment_μB_per_formula_unit": 0.35}, "list_of_orders": [{"order": "parallel spins", "energy_meV_per_magnetic_atom": 0}, {"order": "no moments", "energy_meV_per_magnetic_atom": 18.3}]}, "structure": {"cell": {"a": 3.896}, "sites": [["La", "1a", 0, 0, 0], ["Hg", "1b", 0.5, 0.5, 0.5]], "relaxed_in": "r²SCAN", "starting_structure": "a measured one from the Crystallography Open Database"}, "ground_state": {"method": "r²SCAN", "program": "dft", "energy_above_hull_meV_per_atom": 0}, "notes_on_the_results": {"notes": ["By their coarse meshes of k-points, the list's energies can be several meV off.", "DFT often gives a metal weak moments that the real one lacks, so this one's may not be real.", "This is the lowest state found from six collinear starts. The list's distances and energies, per La, are from rougher runs with fewer k-points, on the structure relaxed from parallel spins. With the two compared states relaxed and with the full k-points, the best other state lies 17.6 meV per La higher."]}}